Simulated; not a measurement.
{"formula": "LaC6N9", "space_group": "Cmcm", "property": "vacancy", "of": {"defect": "C vacancy", "site": ["C", "16h", 0.1418, 0.3556, 0.5497], "charge": 0}, "method": {"name": "r²SCAN supercell, relaxed in a fixed cell", "program": "dft", "known_error": "In 25 pure metals the vacancy's energy was 0.3 eV from the measured one on average and up to 1.1 eV off, and five vacancies other than O's in compounds with a gap were 0.2 to 1.1 eV too low; no alloy or metallic compound was checked, and of magnetic compounds only two oxides, whose O vacancies were 0.3 and 0.9 eV too high."}, "notes": ["It is in a supercell of 96 atoms that repeats every 10.4 Å.", "Only the neutral defect was calculated, though in a crystal with a gap a charged one may cost less.", "An element's sites are numbered in the order in which the structure lists them.", "The remaining notes are on the crystal's structure and ground state.", "The gap in r²SCAN is typically 20 to 30% too narrow, by our tests."], "caution": "Some of these results are doubtful; see the notes after them.", "values": {"formation_energy_with_its_atom_put_in_its_element_eV": 0.35, "element_as": "graphite (space group P6_3/mmc)", "change_of_net_moment_muB": 0.0}, "structure": {"cell": {"a": 7.965, "b": 11.714, "c": 10.372}, "sites": [["La", "4c", 0, 0.2131, 0.25], ["C", "8g", 0.1408, 0.9137, 0.25], ["C", "16h", 0.1418, 0.3556, 0.5497], ["N", "4c", 0, 0.9696, 0.25], ["N", "8f", 0, 0.3412, 0.0098], ["N", "8g", 0.2284, 0.3692, 0.25], ["N", "16h", 0.225, 0.1349, 0.0949]], "relaxed_in": "r²SCAN", "starting_structure": "a calculated one from the Materials Project"}, "ground_state": {"method": "r²SCAN", "program": "dft", "energy_above_hull_meV_per_atom": 279, "magnetic_order": "none"}, "notes_on_the_results": {"notes": ["Of the sites that DFT relaxed, the cheapest is C2. With no atom moved, it would take 8.73 eV in a run without spin, and perhaps far less with spin.", "Relaxing moves the nearest atoms: 2 N by 0.01 to 0.42 Å inwards. That counts only the distance from the site, and the whole move is up to 1.82 Å. The distances that shorten by 0.4 Å or more, to under 3.6 Å, are 1 N–N from 2.46 to 1.09 Å, 1 C–La from 3.70 to 2.86 Å, 1 C–N from 3.75 to 2.91 Å, 1 C–N from 4.87 to 3.17 Å, 1 N–N from 4.17 to 3.13 Å, 1 N–N from 4.70 to 3.18 Å and 4 more, which may include new bonds. One further C atom moves by 0.7 Å.", "The crystal's gap in r²SCAN is 4.11 eV, and the vacancy leaves no level deep in it, and no free electrons or holes. Its empty levels lie down to about 0.2 eV under the conduction band.", "A learned potential (PET-OMat) gave DFT its first guesses. It also pushed the atoms around this vacancy to look for other minima, and the lowest that it reached in that way led DFT to the form that counts. Such a search can miss a still lower one. From the undistorted crystal, DFT reached the same energy. Two further starting structures for DFT had a new bond between two of the vacancy's anions. Those gave no clearly lower form. Also relaxed: C1 from a pushed guess, 0.43 eV higher (its largest move is N's 1.43 Å and its shortest new contact is N–N at 1.09 Å).", "The crystal lies above a mixture that has elemental C, so C's chemical potential in it may be above the element's, which would raise the energy by as much."]}, "run_times": {"this_property": ["The learned potential PET-OMat, relaxations of a supercell with a vacancy (95 atoms, 2 defect positions): 6.1 min on 16 vCPUs (AMD EPYC).", "r²SCAN relaxation in a fixed cell, 7 runs (6 k-points): from 37 s (96 atoms, 7 steps) to 2.3 min (95 atoms, 27 steps) on 16 vCPUs, summing to 9.8 min.", "r²SCAN single point, 15 runs (95 atoms): from 21 s (6 k-points) to 87 s (16 k-points) on 16 vCPUs, summing to 7.8 min.", "r²SCAN single point, 2 runs (32 atoms): 11 s (18 k-points) and 18 s (48 k-points) on 4 vCPUs (AMD EPYC).", "Together these used 6.3 vCPU-hours.", "Its runs, timed or not, include those on the perfect crystal, but not any shared ones behind its element's energy."]}}